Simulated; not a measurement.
{"formula": "Hf3IrPd2Al3", "space_group": "P-62m", "property": "Mössbauer parameters", "of": {"nucleus": "193Ir"}, "method": {"name": "r²SCAN", "program": "dft", "known_error": "These runs use's own PAW data, which differ from the ground state's."}, "notes": ["Spin–orbit coupling is left out, which can move the gradients at and beside Hf and Ir. In our tests it moved some heavy elements' by next to nothing, and Bi's in Bi₂Se₃ by over half."], "caution": "The crystal's structure or ground state is in some doubt; see the notes after the results.", "structure": {"cell": {"a": 6.951, "c": 3.723}, "sites": [["Hf", "3f", 0.4034, 0, 0], ["Ir", "1a", 0, 0, 0], ["Pd", "2d", "1/3", "2/3", 0.5], ["Al", "3g", 0.7487, 0, 0.5]], "relaxed_in": "r²SCAN", "starting_structure": "a calculated one from the Open Quantum Materials Database"}, "values": {"sites": {"Ir": {"isomer_shift_mm_per_s": 1.62, "quadrupole_splitting_mm_per_s": 1.89, "Vzz_1e21_V_per_m2": 12.3, "asymmetry": 0, "Vzz_axis": "along c"}}}, "ground_state": {"method": "r²SCAN", "program": "dft", "energy_above_hull_meV_per_atom": 38, "magnetic_order": "none"}, "notes_on_the_results": {"notes": ["The parameters are for atoms at rest. Velocities are for the γ ray of 73 keV. The splitting has the sign of eQVzz, for the ground level's tabulated quadrupole moment Q of +751 mb (Stone, IAEA, INDC(NDS)-0833, 2021).", "By Löwdin's projections in the DFT code, Ir's d orbitals hold 8.14 electrons, and dxy + dx²−y² − (dxz + dyz)/2 − dz² is −0.10, with z along the axis of Vzz. These counts move charge from anions to cations, so they compare only between sites with like neighbours, and to about 0.03 electron. A positive imbalance makes Vzz more positive, but uneven p orbitals, which aren't counted, often outweigh it.", "The isomer shift is against Ir metal, from the density at the nucleus by a straight line that is fitted to the measured shifts of 7 sites. So few sites make the known error itself unsure, and five of them are complex ions, which we calculated in salts of our own choice.", "The remaining notes are on the crystal's structure and ground state.", "Started from a learned potential's guess instead, DFT relaxes the crystal into another form, with space group P-62m and 17.27 Å³ per atom, which is 15 meV per atom lower, and which the energy above the hull doesn't count."]}, "run_times": {"this_property": ["r²SCAN single point with electric field gradients (9 atoms, 3,168 k-points): 94 s on 4 vCPUs (Intel Xeon).", "r²SCAN single point with electric field gradients on a coarser k-mesh as a check (9 atoms, 1,377 k-points): 55 s on 4 vCPUs (Intel Xeon).", "r²SCAN single point (9 atoms, 686 k-points): 30 s on 4 vCPUs (AMD EPYC).", "Together these used 12 vCPU-minutes."]}}